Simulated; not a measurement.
{"formula": "Ba2CeCu2S5", "space_group": "C2/m", "property": "spin–orbit splittings at the band edges", "method": {"name": "r²SCAN with spin–orbit coupling", "program": "dft", "known_error": "In our tests on 11 semiconductors with no atom heavier than tellurium, r²SCAN's split-off energies were typically 5% under the measured ones (in Carrier and Wei, arXiv:cond-mat/0403409), while its gaps are usually too narrow, and its spin splittings have had only one test against measurement (Sakano et al., arXiv:1205.3005)."}, "notes": ["The bands, and so the gap, were made self-consistent with spin–orbit coupling, with no atom moved.", "The crystal has an inversion, which with time reversal keeps every level twofold, so no band's spins are split.", "Coordinates of k are in the reciprocal axes of the conventional cell.", "The remaining notes are on the crystal's structure and ground state.", "r²SCAN leaves the 4f electron of trivalent Ce at the Fermi level, which can make an insulator a metal. A partly filled 4f shell has several states in r²SCAN, and a calculation can end in one that is up to 0.1 eV per atom above the lowest.", "r²SCAN puts Cu's and Ag's filled d levels too high, so such a compound's gap is typically 0.6 to 1.1 eV too narrow, and can close."], "caution": "The crystal's structure or ground state is in some doubt; see the notes after the results.", "values": {"r²SCAN_gap_without_the_coupling_eV": 0.38, "r²SCAN_gap_with_the_coupling_eV": 0.25, "valence_top_at": "Γ", "conduction_bottom_at": "zone-boundary point k = (0.5, 0.5, 0)", "valence_spin_splitting_meV": 0, "valence_spin_splitting_coefficient_α_eV_Å": 0, "conduction_spin_splitting_meV": 0, "conduction_spin_splitting_coefficient_α_eV_Å": 0}, "structure": {"cell": {"a": 13.632, "b": 4.094, "c": 9.367, "beta": 115.78}, "sites": [["Ba", "4i", 0.1771, 0, 0.6967], ["Ce", "2a", 0, 0, 0], ["Cu", "4i", 0.4479, 0, 0.7035], ["S", "2d", 0, 0.5, 0.5], ["S", "4i", 0.1437, 0, 0.3102], ["S", "4i", 0.3883, 0, 0.0672]], "relaxed_in": "r²SCAN", "starting_structure": "a guess, made by putting other elements into another crystal's structure, and relaxing or resizing it with learned potentials"}, "ground_state": {"method": "r²SCAN", "program": "dft", "energy_above_hull_meV_per_atom": 0, "magnetic_order": "none"}, "notes_on_the_results": {"notes": ["Without the coupling, the conduction edge at the zone-boundary point k = (0.5, 0.5, 0) has three levels within 128 meV. With it, the second pair of levels there lies 210 meV higher than the first, and the third 322 meV higher. The closest fit to one threefold level has a split-off energy of 250 meV. That doesn't count as a value, since they may be unrelated f levels of Ce.", "Without the coupling, the valence edge isn't a threefold level that lies clear of the other bands, so it gets no split-off energy.", "The remaining notes are on the crystal's structure and ground state.", "Its Ce comes out tetravalent, with no moment, which is doubtful in a compound without N, O, F or Cl: in our tests Ce was trivalent in all 30 such compounds that had a gap and a measured structure, though most of their formulas ask for that. So the real crystal, if it exists, may have moments on Ce, and then a narrower gap or none, whatever the method's usual error."]}, "run_times": {"this_property": ["r²SCAN+SOC single point with band energies (10 atoms, 81 k-points, with a search for the band edges over many further k-points): 42 s on 16 vCPUs (Intel Xeon)."]}}